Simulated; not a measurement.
{"formula": "AcNiZn", "space_group": "P-6m2", "property": "Bader charges", "method": {"name": "r²SCAN, with Bader's analysis of the density", "program": "our DFT code", "known_error": "In our tests on over 100 crystals, our DFT code's and VASP's mean charges of an element differed by 0.01 e in the median, and by about 0.3 e at most, in perchlorates, where our DFT code's match a calculation with all the electrons."}, "notes": ["A Bader charge is not an oxidation state: in a salt it's usually smaller, and in an alloy it also counts how the atoms share the space.", "Our own script averages the atoms' charges, and gives any maximum of the density on a bond between two like atoms of a non-metal or metalloid to those atoms.", "Electrons between the atoms, as in an electride, count as an atom's unless the density has a maximum there.", "The values leave out spin–orbit coupling."], "structure": {"cell": {"a": 4.317, "c": 4.214}, "sites": [["Ac", "1a", 0, 0, 0], ["Ni", "1d", "1/3", "2/3", 0.5], ["Zn", "1f", "2/3", "1/3", 0.5]], "relaxed_in": "r²SCAN", "starting_structure": "a calculated one from the Open Quantum Materials Database"}, "values": {"mean_charges_e": {"Ac": 1.49, "Ni": -0.94, "Zn": -0.55}, "mean_basin_volumes_Å3": {"Ac": 26.6, "Ni": 21.1, "Zn": 20.2}}, "ground_state": {"method": "r²SCAN", "program": "our DFT code", "energy_above_hull_meV_per_atom": 32, "magnetic_order": "none"}, "notes_on_the_results": {"notes": ["The remaining notes are on the crystal's structure and ground state.", "The crystal lies 32 meV per atom above another structure of this formula, one built by analogy with a form of AcNiIn, in space group C2/m."]}, "run_times": {"this_property": ["Our DFT code, r²SCAN single point with Bader charges (3 atoms, 16×16×16 k-mesh): 64 s on 4 vCPUs (Intel Xeon)."]}}